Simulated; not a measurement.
{"formula": "YMoF6", "space_group": "R-3", "property": "Bader charges", "method": {"name": "r²SCAN+U (U = 2.7 eV on Mo), with Bader's analysis of the density", "program": "our DFT code", "known_error": "In our tests on over 100 crystals, our DFT code's and VASP's mean charges of an element differed by 0.01 e in the median, and by about 0.3 e at most, in perchlorates, where our DFT code's match a calculation with all the electrons."}, "notes": ["A Bader charge is not an oxidation state: in a salt it's usually smaller, and in an alloy it also counts how the atoms share the space.", "Our own script averages the atoms' charges, and gives any maximum of the density on a bond between two like atoms of a non-metal or metalloid to those atoms.", "The remaining notes are on the crystal's structure and ground state.", "The gap in r²SCAN+U may be too narrow, but a U on Mo or W can also open a gap in a crystal that is really a metal.", "r²SCAN+U can choose the wrong magnetic order, or give one to a crystal that really has none."], "values": {"mean_charges_e": {"Y": 2.43, "Mo": 2.23, "F": -0.78}, "mean_basin_volumes_Å3": {"Y": 12.6, "Mo": 13.0, "F": 17.3}}, "structure": {"cell": {"a": 5.802, "c": 14.71}, "sites": [["Y", "3a", 0, 0, 0], ["Mo", "3b", 0, 0, 0.5], ["F", "18f", 0.0094, 0.4328, 0.2479]], "relaxed_in": "r²SCAN+U (U = 2.7 eV on Mo)", "starting_structure": "a calculated one from the Alexandria database"}, "ground_state": {"method": "r²SCAN+U", "program": "our DFT code", "energy_above_hull_meV_per_atom": 53, "magnetic_order": "antiferromagnetic"}, "notes_on_the_results": {"notes": ["The basins leave out 10% of the cell, where the density is under 0.001 electrons per bohr³."]}, "run_times": {"this_property": ["Our DFT code, r²SCAN+U single point with Bader charges (16 atoms, 196 k-points, spin-polarised): 16 s on 16 vCPUs (AMD EPYC)."]}}